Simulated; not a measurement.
{"series": "A free film of a compound in the phase monoclinic (P2₁/c) with (-111) faces, 5 layers of cations thick, at its crystal's own lattice, with 1 × (O replaced by 2 Cl) on each face of the cell", "what_changes": "the compound", "about": "These values are gathered from the members' own records, and the series may have further members that aren't given here. A pair of members is compared in the methods that have both. The methods disagree on it if two put it in opposite orders, each by more than any stated margin, and it's otherwise too close to tell if one is within that margin. Signs are counted likewise. A percentage is null where the mean size is within the margin. Agreement between methods doesn't show that they're right.", "quantities": [{"quantity": "the mean surface energy of its two faces, against free HCl and H2O at 0 K, in J/m²", "methods_and_checks": ["Single points, in VASP unless another code is named, on r²SCAN+rVV10 structures that the learned potential PET-MAD searched, at 0 K with static nuclei. One-shot HSE06 is HSE06's energy and levels on r²SCAN+rVV10's orbitals, without self-consistency. It hasn't been checked against measurements. A search with twice the effort, from another seed, found a lower form, by over 0.02 J/m², in 3 of 34 films with an ending or moved ions that keep their phase. The largest gain was 0.09 J/m², or 8% of their mean surface energy. The records give the forms so found, but a film with no such start may have missed as much."], "members": [{"member": "HfO2", "r²SCAN+rVV10": 0.681, "r²SCAN": 0.542, "PBEsol": 0.477, "LDA": 0.56, "one-shot HSE06": 0.46}, {"member": "ZrO2", "r²SCAN+rVV10": 0.553, "r²SCAN": 0.427, "PBEsol": 0.39, "LDA": 0.469, "one-shot HSE06": 0.373}, {"member": "Hf0.5Zr0.5O2", "r²SCAN+rVV10": 0.615, "r²SCAN": 0.482, "PBEsol": 0.432, "LDA": 0.513, "one-shot HSE06": 0.414}], "agreement": {"margin": 0.02, "all methods": {"on_each_member's_sign": {"agree": 3, "disagree": 0}, "on_each_pair's_order": {"agree": 3, "disagree": 0}}, "r²SCAN against r²SCAN+rVV10": {"on_each_member's_sign": {"agree": 3, "disagree": 0}, "on_each_pair's_order": {"agree": 3, "disagree": 0}, "mean_difference": -0.133, "mean_absolute_difference_as_percent_of_the_mean_size": 21.5, "mean_absolute_difference_in_changes_between_members_as_percent_of_their_mean_size": 10.2}, "PBEsol against r²SCAN+rVV10": {"on_each_member's_sign": {"agree": 3, "disagree": 0}, "on_each_pair's_order": {"agree": 3, "disagree": 0}, "mean_difference": -0.183, "mean_absolute_difference_as_percent_of_the_mean_size": 29.7, "mean_absolute_difference_in_changes_between_members_as_percent_of_their_mean_size": 32.0}, "LDA against r²SCAN+rVV10": {"on_each_member's_sign": {"agree": 3, "disagree": 0}, "on_each_pair's_order": {"agree": 3, "disagree": 0}, "mean_difference": -0.102, "mean_absolute_difference_as_percent_of_the_mean_size": 16.6, "mean_absolute_difference_in_changes_between_members_as_percent_of_their_mean_size": 28.9}, "one-shot HSE06 against r²SCAN+rVV10": {"on_each_member's_sign": {"agree": 3, "disagree": 0}, "on_each_pair's_order": {"agree": 3, "disagree": 0}, "mean_difference": -0.201, "mean_absolute_difference_as_percent_of_the_mean_size": 32.6, "mean_absolute_difference_in_changes_between_members_as_percent_of_their_mean_size": 32.0}}}, {"quantity": "the film's energy over the compound's usual crystal, against free HCl and H2O at 0 K, in meV per cation", "methods_and_checks": ["Single points, in VASP unless another code is named, on r²SCAN+rVV10 structures that the learned potential PET-MAD searched, at 0 K with static nuclei. One-shot HSE06 is HSE06's energy and levels on r²SCAN+rVV10's orbitals, without self-consistency. It hasn't been checked against measurements. A search with twice the effort, from another seed, found a lower form, by over 0.02 J/m², in 3 of 34 films with an ending or moved ions that keep their phase. The largest gain was 0.09 J/m², or 8% of their mean surface energy. The records give the forms so found, but a film with no such start may have missed as much."], "members": [{"member": "HfO2", "r²SCAN+rVV10": 185.1, "r²SCAN": 147.5, "PBEsol": 129.7, "LDA": 152.2, "one-shot HSE06": 124.9}, {"member": "ZrO2", "r²SCAN+rVV10": 153.2, "r²SCAN": 118.2, "PBEsol": 108.0, "LDA": 130.0, "one-shot HSE06": 103.4}, {"member": "Hf0.5Zr0.5O2", "r²SCAN+rVV10": 168.6, "r²SCAN": 132.3, "PBEsol": 118.6, "LDA": 140.9, "one-shot HSE06": 113.7}], "agreement": {"margin": 3.0, "all methods": {"on_each_member's_sign": {"agree": 3, "disagree": 0}, "on_each_pair's_order": {"agree": 3, "disagree": 0}}, "r²SCAN against r²SCAN+rVV10": {"on_each_member's_sign": {"agree": 3, "disagree": 0}, "on_each_pair's_order": {"agree": 3, "disagree": 0}, "mean_difference": -36.3, "mean_absolute_difference_as_percent_of_the_mean_size": 21.5, "mean_absolute_difference_in_changes_between_members_as_percent_of_their_mean_size": 8.2}, "PBEsol against r²SCAN+rVV10": {"on_each_member's_sign": {"agree": 3, "disagree": 0}, "on_each_pair's_order": {"agree": 3, "disagree": 0}, "mean_difference": -50.2, "mean_absolute_difference_as_percent_of_the_mean_size": 29.7, "mean_absolute_difference_in_changes_between_members_as_percent_of_their_mean_size": 32.0}, "LDA against r²SCAN+rVV10": {"on_each_member's_sign": {"agree": 3, "disagree": 0}, "on_each_pair's_order": {"agree": 3, "disagree": 0}, "mean_difference": -27.9, "mean_absolute_difference_as_percent_of_the_mean_size": 16.5, "mean_absolute_difference_in_changes_between_members_as_percent_of_their_mean_size": 30.4}, "one-shot HSE06 against r²SCAN+rVV10": {"on_each_member's_sign": {"agree": 3, "disagree": 0}, "on_each_pair's_order": {"agree": 3, "disagree": 0}, "mean_difference": -55.0, "mean_absolute_difference_as_percent_of_the_mean_size": 32.5, "mean_absolute_difference_in_changes_between_members_as_percent_of_their_mean_size": 32.6}}}, {"quantity": "the film's gap, in eV", "methods_and_checks": ["Single points, in VASP unless another code is named, on r²SCAN+rVV10 structures that the learned potential PET-MAD searched, at 0 K with static nuclei. One-shot HSE06 is HSE06's energy and levels on r²SCAN+rVV10's orbitals, without self-consistency. The crystals' ionisation energies in HSE06, one-shot or self-consistent, against 9 from photoemission on oxides and GaN: 7% off on average (our mark is 10%), and 3 are too large in size; the changes between them are 71% off (mark 50%), and 24 of 27 go the right way. This missed our marks. A search with twice the effort, from another seed, found a lower form, by over 0.02 J/m², in 3 of 34 films with an ending or moved ions that keep their phase. The largest gain was 0.09 J/m², or 8% of their mean surface energy. The records give the forms so found, but a film with no such start may have missed as much. One-shot gaps are wider than self-consistent ones by 10% in TiO2, 32% in CeO2, and within 5% of them in our other compounds that had both."], "members": [{"member": "HfO2", "r²SCAN+rVV10": 4.14, "one-shot HSE06": 5.3}, {"member": "ZrO2", "r²SCAN+rVV10": 3.73, "one-shot HSE06": 4.86}, {"member": "Hf0.5Zr0.5O2", "r²SCAN+rVV10": 3.85, "one-shot HSE06": 4.99}], "agreement": {"margin": 0.05, "one-shot HSE06 against r²SCAN+rVV10": {"on_each_member's_sign": {"agree": 3, "disagree": 0}, "on_each_pair's_order": {"agree": 3, "disagree": 0}, "mean_difference": 1.14, "mean_absolute_difference_as_percent_of_the_mean_size": 29.3, "mean_absolute_difference_in_changes_between_members_as_percent_of_their_mean_size": 7.3}}}, {"quantity": "the crystal's ionisation energy through the film's faces, as their mean, in eV", "methods_and_checks": ["Single points, in VASP unless another code is named, on r²SCAN+rVV10 structures that the learned potential PET-MAD searched, at 0 K with static nuclei. One-shot HSE06 is HSE06's energy and levels on r²SCAN+rVV10's orbitals, without self-consistency. The crystals' ionisation energies in HSE06, one-shot or self-consistent, against 9 from photoemission on oxides and GaN: 7% off on average (our mark is 10%), and 3 are too large in size; the changes between them are 71% off (mark 50%), and 24 of 27 go the right way. This missed our marks. A search with twice the effort, from another seed, found a lower form, by over 0.02 J/m², in 3 of 34 films with an ending or moved ions that keep their phase. The largest gain was 0.09 J/m², or 8% of their mean surface energy. The records give the forms so found, but a film with no such start may have missed as much. One-shot gaps are wider than self-consistent ones by 10% in TiO2, 32% in CeO2, and within 5% of them in our other compounds that had both."], "members": [{"member": "HfO2", "r²SCAN+rVV10": 8.05, "one-shot HSE06": 8.79}, {"member": "ZrO2", "r²SCAN+rVV10": 8.07, "one-shot HSE06": 8.8}, {"member": "Hf0.5Zr0.5O2", "r²SCAN+rVV10": 8.05, "one-shot HSE06": 8.78}], "agreement": {"margin": 0.05, "one-shot HSE06 against r²SCAN+rVV10": {"on_each_member's_sign": {"agree": 3, "disagree": 0}, "on_each_pair's_order": {"agree": 0, "disagree": 0, "too_close_to_tell": 3}, "mean_difference": 0.733, "mean_absolute_difference_as_percent_of_the_mean_size": 9.1, "mean_absolute_difference_in_changes_between_members_as_percent_of_their_mean_size": null}}}, {"quantity": "the energy of the change from the bare film, against free HCl and H2O at 0 K, in eV for each (O replaced by 2 Cl)", "methods_and_checks": ["Single points, in VASP unless another code is named, on r²SCAN+rVV10 structures that the learned potential PET-MAD searched, at 0 K with static nuclei. One-shot HSE06 is HSE06's energy and levels on r²SCAN+rVV10's orbitals, without self-consistency. It hasn't been checked against measurements. A search with twice the effort, from another seed, found a lower form, by over 0.02 J/m², in 3 of 34 films with an ending or moved ions that keep their phase. The largest gain was 0.09 J/m², or 8% of their mean surface energy. The records give the forms so found, but a film with no such start may have missed as much."], "members": [{"member": "HfO2", "r²SCAN+rVV10": -2.24, "r²SCAN": -1.958, "PBEsol": -1.907, "LDA": -2.275, "one-shot HSE06": -1.823}, {"member": "ZrO2", "r²SCAN+rVV10": -2.242, "r²SCAN": -1.976, "PBEsol": -1.917, "LDA": -2.284, "one-shot HSE06": -1.857}, {"member": "Hf0.5Zr0.5O2", "r²SCAN+rVV10": -2.235, "r²SCAN": -1.96, "PBEsol": -1.906, "LDA": -2.273, "one-shot HSE06": -1.833}], "agreement": {"margin": 0.03, "all methods": {"on_each_member's_sign": {"agree": 3, "disagree": 0}, "on_each_pair's_order": {"agree": 0, "disagree": 0, "too_close_to_tell": 3}}, "r²SCAN against r²SCAN+rVV10": {"on_each_member's_sign": {"agree": 3, "disagree": 0}, "on_each_pair's_order": {"agree": 0, "disagree": 0, "too_close_to_tell": 3}, "mean_difference": 0.274, "mean_absolute_difference_as_percent_of_the_mean_size": 12.3, "mean_absolute_difference_in_changes_between_members_as_percent_of_their_mean_size": null}, "PBEsol against r²SCAN+rVV10": {"on_each_member's_sign": {"agree": 3, "disagree": 0}, "on_each_pair's_order": {"agree": 0, "disagree": 0, "too_close_to_tell": 3}, "mean_difference": 0.329, "mean_absolute_difference_as_percent_of_the_mean_size": 14.7, "mean_absolute_difference_in_changes_between_members_as_percent_of_their_mean_size": null}, "LDA against r²SCAN+rVV10": {"on_each_member's_sign": {"agree": 3, "disagree": 0}, "on_each_pair's_order": {"agree": 0, "disagree": 0, "too_close_to_tell": 3}, "mean_difference": -0.0383, "mean_absolute_difference_as_percent_of_the_mean_size": 1.7, "mean_absolute_difference_in_changes_between_members_as_percent_of_their_mean_size": null}, "one-shot HSE06 against r²SCAN+rVV10": {"on_each_member's_sign": {"agree": 3, "disagree": 0}, "on_each_pair's_order": {"agree": 0, "disagree": 0, "too_close_to_tell": 3}, "mean_difference": 0.401, "mean_absolute_difference_as_percent_of_the_mean_size": 17.9, "mean_absolute_difference_in_changes_between_members_as_percent_of_their_mean_size": null}}}, {"quantity": "the mean surface stress, in N/m", "methods_and_checks": ["Single points, in VASP unless another code is named, on r²SCAN+rVV10 structures that the learned potential PET-MAD searched, at 0 K with static nuclei. One-shot HSE06 is HSE06's energy and levels on r²SCAN+rVV10's orbitals, without self-consistency. It hasn't been checked against measurements. A search with twice the effort, from another seed, found a lower form, by over 0.02 J/m², in 3 of 34 films with an ending or moved ions that keep their phase. The largest gain was 0.09 J/m², or 8% of their mean surface energy. The records give the forms so found, but a film with no such start may have missed as much."], "members": [{"member": "HfO2", "r²SCAN+rVV10": 1.32}, {"member": "ZrO2", "r²SCAN+rVV10": 1.16}, {"member": "Hf0.5Zr0.5O2", "r²SCAN+rVV10": 1.23}]}]}